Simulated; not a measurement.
{"formula": "Rb2HgCl4", "space_group": "P2_1/m", "property": "effective masses", "method": {"name": "r²SCAN+rVV10 without spin–orbit coupling or phonons, as the bare bands' conductivity masses, averaged over each edge's carriers at 300 K", "program": "The DFT code and BoltzTraP2 26.3.1", "known_error": "In our tests against HSE06 with spin–orbit coupling, r²SCAN's mean masses were 8% off for the electrons of 12 semiconductors and 13% off for the holes of nine, which were mostly too light."}, "notes": ["A carrier's mass is the harmonic mean over directions.", "The distance to the next band is the least at one k-point, among the states within 0.1 eV of the edge.", "Values are capped at 50 mₑ. A heavier mass is only rough, and the interpolation's noise can make it far too light.", "The remaining notes are on the crystal's structure and ground state.", "The gap of a halide in r²SCAN+rVV10 is typically 25 to 35% too narrow, by our tests."], "structure": {"cell": {"a": 7.32, "b": 7.103, "c": 9.1, "beta": 109.12}, "sites": [["Rb", "2e", 0.2132, 0.25, 0.0541], ["Rb", "2e", 0.2639, 0.25, 0.5671], ["Hg", "2e", 0.7642, 0.25, 0.2014], ["Cl", "2e", 0.5756, 0.25, 0.3819], ["Cl", "2e", 0.5837, 0.25, 0.9165], ["Cl", "4f", -0.0115, 0.0113, 0.7363]], "relaxed_in": "r²SCAN+rVV10", "starting_structure": "a calculated one from the Open Quantum Materials Database"}, "values": {"electron_mass_mₑ": 0.7, "electron_masses_by_direction_mₑ": {"along b": 0.62, "along c": 0.7, "normal to the bc plane": 0.81}, "electron_density_of_states_mass_mₑ": 0.67, "effective_density_of_conduction_states_at_300_K_per_cm3": 1.4e+19, "conduction_bottom_at": "Γ", "distance_to_the_next_conduction_band_eV": 0.61, "hole_mass_mₑ": 1.6, "hole_masses_by_direction_mₑ": {"along b": 0.56, "at 7° from c": 37, "at 7° from the normal to the bc plane": "over 50"}, "hole_density_of_states_mass_mₑ": 6.6, "effective_density_of_valence_states_at_300_K_per_cm3": 4.3e+20, "valence_top_at": "Γ", "distance_to_the_next_valence_band_eV": 0.0}, "ground_state": {"method": "r²SCAN+rVV10", "program": "dft", "energy_above_hull_meV_per_atom": 37, "magnetic_order": "none"}, "notes_on_the_results": {"notes": ["Holes, whose edge lies at Γ: 0.56 mₑ along b, 37.0 at 7° from c and 230 at 7° from the normal to the bc plane, with a harmonic mean of 1.65. Their density-of-states mass, with all bands and valleys, is 6.62 mₑ. At the edge's own wavevector, the next band lies 0.06 eV lower. Among the states within 0.1 eV of the edge, that vertical distance falls to zero.", "The remaining notes are on the crystal's structure and ground state.", "Another structure of this formula, one built by analogy with a form of K₂HgCl₄, in space group Pbam, lies 12 meV per atom below the crystal."]}, "run_times": {"this_property": ["r²SCAN+rVV10 single point with band energies, 5 runs (14 atoms, 24 k-points): from 10 s (bands at 39 k-points) to 32 s (bands at 320 k-points) on 16 vCPUs (Intel Xeon), summing to 1.9 min.", "BoltzTraP2, band interpolation and Boltzmann transport (14 atoms, 5 bands, 500 irreducible k-points): 4 s on 4 vCPUs (AMD EPYC).", "Together these used 30 vCPU-minutes."]}}